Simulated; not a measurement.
{"formula": "Sc6Ga2Sn", "space_group": "Immm", "property": "plasma frequency and Fermi velocity", "method": {"name": "r²SCAN", "program": "The DFT code and BoltzTraP2 26.3.1", "known_error": "In our tests on 28 metals, its plasma frequencies missed the measured ones by 13% in the median and were mostly too high, most of all in the magnets Fe and FeSn, at 1.7 and 2.6 times the measured."}, "notes": ["BoltzTraP2 interpolated the bands from 621 irreducible k-points. The sums over the Fermi surface are at 300 K, without spin–orbit coupling. The plasma frequency is Drude's, unscreened. All electrons are taken to have one mean free path λ, which isn't calculated. Correlations that make electrons heavier are left out.", "These are the figures of the magnetic order that is given, and can change much with that order."], "caution": "The crystal's structure or ground state is in some doubt; see the notes after the results.", "structure": {"cell": {"a": 8.89, "b": 8.932, "c": 10.025}, "sites": [["Sc", "8l", 0, 0.2025, 0.1792], ["Sc", "8m", 0.2961, 0, 0.2441], ["Sc", "8n", 0.3109, 0.282, 0], ["Ga", "4e", 0.1515, 0, 0], ["Ga", "4i", 0, 0, 0.3771], ["Sn", "2b", 0, 0.5, 0.5], ["Sn", "2d", 0.5, 0, 0.5]], "relaxed_in": "r²SCAN", "starting_structure": "a calculated one from the Alexandria database"}, "values": {"plasma_frequency_eV": 1.5, "rms_fermi_velocity_1e5_m_per_s": 1.48, "resistivity_times_mean_free_path_1e-16_ohm_m2": 36.8, "lowest_plasma_frequency_eV": 1.49, "highest_plasma_frequency_eV": 1.5, "resistivity_times_mean_free_path_along_best_axis_1e-16_ohm_m2": 34.9, "resistivity_times_mean_free_path_along_worst_axis_1e-16_ohm_m2": 40.4, "spin_polarisation_of_current_percent": 5}, "ground_state": {"method": "r²SCAN", "program": "dft", "energy_above_hull_meV_per_atom": 42, "magnetic_order": "ferromagnetic"}, "notes_on_the_results": {"notes": ["The plasma frequency is 1.50 eV along b, 1.50 along c and 1.49 along a, with a root mean square of 1.50.", "The resistivity times λ is 34.9 × 10⁻¹⁶ Ω m² along c, 35.4 along b and 40.4 along a, with a harmonic mean of 36.8.", "The mean plasma frequency is 1.09 eV for the majority spin and 1.03 eV for the minority spin, which add in squares. In these sums the two spins have 0.67 and 0.20 states per eV and atom, with root-mean-square velocities of 1.22 and 2.12 × 10⁵ m/s. With one relaxation time, the current's spin polarisation is 5%, in favour of the majority spin.", "The remaining notes are on the crystal's structure and ground state.", "DFT often gives a metal weak moments that the real one lacks, so this one's may not be real."]}, "run_times": {"this_property": ["r²SCAN single point with band energies, 7 runs (18 atoms, 6×6×6 k-mesh, spin-polarised): from 86 s (bands at 38 k-points) to 5.6 min (bands at 621 k-points) on 16 vCPUs (Intel Xeon), summing to 21 min.", "BoltzTraP2, band interpolation and Boltzmann transport, 4 runs (18 atoms, 21 bands): from 4 s (38 irreducible k-points) to 7 s (621 irreducible k-points) on 4 vCPUs (AMD EPYC), summing to 22 s.", "Together these used 5.7 vCPU-hours."]}}